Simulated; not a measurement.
{"formula": "KBrF6", "space_group": "R-3m", "property": "phonon spectrum", "method": {"name": "harmonic phonons by finite displacements in r²SCAN", "program": "Our DFT code for the forces and phonopy 4.13 for the dynamical matrices, with our own scripts for the force constants, their interpolation and the sums", "known_error": "In our tests of r²SCAN, 11 of 136 crystals with a measured structure had an imaginary mode, and in 7 crystals whose lowest mode was at 20i to 73i cm⁻¹, VASP's lay within 9 cm⁻¹ of it. Those tests had phonopy's usual interpolation, and not this one, which hasn't been tested against measurement. It's least sure for the softest sound waves, which it can make too stiff or too soft, above all in layers, chains or molecules."}, "notes": ["The force constants are from frozen waves at 6 distinct wavevectors, on a superlattice that is at least 13 Å across.", "The LO–TO splitting is from Born charges and ε∞ found by perturbation theory in our DFT code with r²SCAN.", "The optical frequencies at Γ are without the shift of the longitudinal modes.", "The zone's boundary is listed only where a wave doubles the cell.", "A negative frequency is an imaginary one.", "Wavevectors q are in the reciprocal axes of the conventional cell. After ≡ comes the shortest equivalent one.", "The remaining notes are on the crystal's structure and ground state.", "The gap of a halide in r²SCAN is typically 25 to 35% too narrow, by our tests."], "caution": "Some of these results are doubtful; see the notes after them.", "structure": {"cell": {"a": 7.581, "c": 7.284}, "sites": [["K", "3a", 0, 0, 0], ["Br", "3b", 0, 0, 0.5], ["F", "18h", 0.1149, 0.8851, 0.6538]], "relaxed_in": "r²SCAN", "starting_structure": "a calculated one from the Materials Cloud three-dimensional crystals database, as copied in the data set Massive Atomic Diversity"}, "values": {"has_imaginary_modes": true, "most_imaginary_frequency_cm-1": -42, "most_imaginary_at": "Γ", "highest_frequency_cm-1": 606, "optical_frequencies_at_gamma_cm-1": [-42, 84, 84, 84, 84, 112, 137, 137, 189, 199, 199, 203, 243, 246, 246, 432, 432, 470, 488, 488, 566], "highest_longitudinal_frequency_at_gamma_cm-1": 605, "frequencies_at_zone_boundary_cm-1": {"q = (1/2, 0, 1/2)": [37, 55, 56, 61, 63, 77, 94, 99, 134, 141, 148, 172, 195, 206, 215, 234, 245, 251, 430, 431, 473, 489, 563, 606], "q = (0, 1/2, 1)": [37, 49, 50, 64, 77, 82, 92, 93, 114, 135, 145, 160, 185, 207, 222, 226, 245, 251, 425, 451, 466, 524, 562, 567], "q = (0, 0, 3/2) ≡ (0, 1, 1/2)": [49, 54, 54, 75, 75, 95, 95, 118, 118, 130, 130, 137, 190, 190, 229, 229, 232, 250, 450, 450, 497, 497, 503, 563]}, "dispersion_cm-1": {"(ζ, 0, 0)": {"ζ = 0": [-42, 0, 0, 0, 84, 84, 84, 112, 122, 137, 141, 189, 199, 199, 203, 243, 246, 246, 432, 432, 470, 488, 566, 605], "ζ = 3/8*": [25, 31, 41, 56, 70, 74, 96, 106, 116, 137, 144, 175, 195, 198, 211, 241, 246, 247, 420, 436, 483, 495, 565, 588], "ζ = 3/4*": [42, 45, 54, 69, 75, 82, 86, 94, 116, 140, 152, 162, 191, 198, 222, 230, 240, 251, 424, 440, 494, 526, 555, 563], "ζ = 9/8*": [44, 44, 47, 73, 79, 84, 85, 89, 115, 146, 152, 161, 190, 197, 223, 230, 237, 252, 429, 437, 506, 536, 541, 562], "ζ = 3/2": [37, 49, 50, 64, 77, 82, 92, 93, 114, 135, 145, 160, 185, 207, 222, 226, 245, 251, 425, 451, 466, 524, 562, 567]}, "(ζ, ζ, 0)": {"ζ = 0": [-42, 0, 0, 0, 84, 84, 84, 112, 122, 137, 141, 189, 199, 199, 203, 243, 246, 246, 432, 432, 470, 488, 566, 605], "ζ = 1/6*": [14, 18, 27, 46, 70, 81, 92, 113, 115, 137, 143, 180, 195, 199, 208, 242, 245, 248, 421, 436, 483, 488, 565, 594], "ζ = 1/4*": [26, 35, 51, 62, 64, 81, 92, 102, 116, 138, 145, 171, 192, 201, 213, 238, 246, 249, 417, 440, 480, 501, 564, 585], "ζ = 1/3*": [32, 42, 57, 67, 73, 85, 89, 90, 116, 138, 147, 164, 189, 204, 217, 233, 247, 250, 418, 445, 474, 513, 562, 576], "ζ = 1/2": [37, 49, 50, 64, 77, 82, 92, 93, 114, 135, 145, 160, 185, 207, 222, 226, 245, 251, 425, 451, 466, 524, 562, 567]}, "(0, 0, ζ)": {"ζ = 0": [-42, 0, 0, 0, 84, 84, 84, 84, 137, 137, 154, 189, 199, 199, 208, 243, 246, 246, 432, 432, 488, 488, 566, 602], "ζ = 3/8*": [-19, 12, 12, 54, 77, 77, 96, 96, 138, 147, 147, 185, 198, 198, 211, 243, 243, 243, 424, 424, 509, 509, 566, 591], "ζ = 3/4": [33, 33, 59, 64, 78, 78, 88, 88, 117, 156, 156, 173, 195, 195, 219, 237, 237, 248, 428, 428, 528, 528, 562, 565], "ζ = 9/8*": [43, 48, 48, 80, 80, 86, 86, 95, 115, 144, 144, 155, 191, 191, 225, 231, 231, 253, 437, 437, 517, 517, 523, 562], "ζ = 3/2": [49, 54, 54, 75, 75, 95, 95, 118, 118, 130, 130, 137, 190, 190, 229, 229, 232, 250, 450, 450, 497, 497, 503, 563]}}, "density_of_states": {"bin_width_cm-1": 40, "percent_of_modes": [4, 19, 13, 11, 9, 11, 8, 0, 0, 0, 7, 3, 6, 2, 7, 0], "percent_imaginary": 0.2}, "mean_frequency_cm-1": null, "zero_point_energy_meV_per_atom": null, "vibrational_entropy_J_per_K_mol_atoms": null, "isochoric_heat_capacity_J_per_K_mol_atoms": null}, "measured": ["Measured on KBrF6 (R-3): highest zone-centre phonon 566 cm⁻¹ (powder, Raman spectroscopy at room temperature)."], "ground_state": {"method": "r²SCAN", "program": "our DFT code", "energy_above_hull_meV_per_atom": 0, "magnetic_order": "none"}, "notes_on_the_results": {"notes": ["For the interpolation, each force constant, apart from the dipoles' part, which is summed by Ewald's method, is shared among its pair's periodic images, with weights that fall as the seventh power of their distance, and the shares are then adjusted to meet Born and Huang's conditions of rotational invariance and zero stress. That leaves the modes at the superlattice's own wavevectors as they were calculated.", "There are imaginary modes at 1 of the 6 wavevectors that were calculated. The lowest calculated mode is 42i cm⁻¹ at Γ. It has 100% of its kinetic energy on F, and moves the atoms mostly perpendicular to c. F moves furthest. So the crystal would distort at 0 K, unless zero-point motion prevents it. Heat can make such a structure stable, which harmonic phonons can't show.", "The sums over the modes don't count as values, since they need every mode to be real. With every imaginary mode, which is 0.2% of all, taken as a real one of the same size, the sums over the zone give a mean frequency of 227 cm⁻¹, a zero-point energy of 42.1 meV per atom, and at 298 K an entropy of 32.3 and a heat capacity of 21.8 J/(K·mol of atoms). The lowest gap in the spectrum runs from 253 to 417 cm⁻¹.", "The dispersion's lines are in the reciprocal axes of the conventional cell, and run from Γ up to the wave that doubles the primitive cell. A point with * is interpolated, which is least sure for the lowest branches, and can make a real mode imaginary, or an imaginary one real. At ζ = 0 the longitudinal modes have their shift for that direction."]}, "run_times": {"this_property": ["Our DFT code, r²SCAN single point, 28 runs: from 10 s (8 atoms, 128 k-points) to 23 s (16 atoms, 64 k-points) on 4 vCPUs (AMD EPYC), summing to 8.2 min.", "Our DFT code, r²SCAN single point, 11 runs (32 atoms, 32 k-points): 13 to 20 s each on 16 vCPUs (AMD EPYC), summing to 3.0 min.", "Our DFT code, r²SCAN DFPT permittivity and Born charges with their ground state (8 atoms, 100 k-points, further k-points of its own for the field's response): 17 s on 4 vCPUs (AMD EPYC).", "phonopy, phonon spectrum and thermal properties from given force constants (8 atoms): 2 s on 4 vCPUs (Intel Xeon).", "phonopy, phonon spectrum and thermal properties from given force constants (8 atoms): 7 s on 1 vCPU (Intel Xeon).", "phonopy, phonon density of states from given force constants (8 atoms): 2 s on 1 vCPU (Intel Xeon).", "phonopy, phonon dispersion from given force constants (8 atoms): 1 s on 1 vCPU (Intel Xeon).", "Together these used 82 vCPU-minutes."]}}